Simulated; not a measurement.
{"formula": "C8H12Li2N2O13", "space_group": "P2_1/m", "property": "refractive index and optical absorption", "method": {"name": "r²SCAN+rVV10 by independent particles, moved to HSE06's gap, without excitons, local fields, phonons or spin–orbit coupling", "program": "dft", "known_error": "In our tests on 54 crystals with direct gaps over 1.2 eV, it missed the refractive index measured below the gap by 3% on average, while Abbe numbers were about a quarter too high, and absorption near the edge was often only half the measured."}, "notes": ["Local fields would lower the index and the absorption most for light polarised perpendicular to its chains.", "Coordinates of k are in the reciprocal axes of the conventional cell.", "The remaining notes are on the crystal's structure and ground state.", "The gap in r²SCAN+rVV10 is typically 20 to 30% too narrow, by our tests."], "values": {"refractive_index_at_long_wavelengths": 1.67, "electronic_permittivity": 2.8, "refractive_index_at_589_nm": 1.71, "refractive_index_at_589_nm_by_polarisation": {"at 28° from a": 1.47, "along b": 1.8, "at 38° from c": 1.83}, "birefringence_at_long_wavelengths": 0.329, "birefringence_at_589_nm": 0.356, "abbe_number": 27, "onset_of_direct_absorption_at_1_per_μm_eV": 4.33, "onset_above_band_gap_eV": 0.26, "onset_of_direct_absorption_at_10_per_μm_eV": 4.67, "direct_absorption_at_589_nm_per_μm": 0, "efficiency_of_an_ideal_solar_cell_0.5_μm_thick_by_direct_absorption_percent": 0.0}, "structure": {"cell": {"a": 6.543, "b": 11.661, "c": 8.536, "beta": 99.93}, "sites": [["Li", "2e", 0.1259, 0.25, 0.4483], ["Li", "2e", 0.6645, 0.25, 0.4406], ["C", "4f", 0.1733, 0.0469, 0.9102], ["C", "4f", 0.256, 0.1505, 0.0103], ["C", "4f", 0.3882, 0.1506, 0.1597], ["C", "4f", 0.4879, 0.0519, 0.2627], ["O", "2e", 0.4357, 0.25, 0.5849], ["O", "2e", 0.9117, 0.25, 0.2374], ["O", "2e", 0.9213, 0.25, 0.6016], ["O", "4f", 0.0666, 0.0641, 0.7788], ["O", "4f", 0.1594, 0.0857, 0.4214], ["O", "4f", 0.2192, 0.5537, 0.9656], ["O", "4f", 0.3823, 0.5757, 0.6204], ["O", "4f", 0.4383, 0.5526, 0.2212], ["N", "2e", 0.196, 0.25, 0.9416], ["N", "2e", 0.4489, 0.25, 0.2265], ["H", "4f", 0.0324, 0.6844, 0.3298], ["H", "4f", 0.0605, 0.0372, 0.3525], ["H", "4f", 0.1297, 0.6835, 0.8292], ["H", "4f", 0.2372, 0.0334, 0.4986], ["H", "4f", 0.3305, 0.5552, 0.1061], ["H", "4f", 0.4685, 0.1835, 0.6533]], "relaxed_in": "r²SCAN+rVV10", "starting_structure": "a measured one from the Crystallography Open Database"}, "ground_state": {"method": "r²SCAN+rVV10", "program": "dft", "energy_above_hull_meV_per_atom": 116, "magnetic_order": "none"}, "notes_on_the_results": {"notes": ["Every transition is moved up by 1.22 eV, which makes the least direct gap 4.12 eV, as in HSE06. The band gap in HSE06 is 4.08 eV, and without phonons nothing is absorbed between the two.", "The transition across r²SCAN+rVV10's least direct gap, at a point near k = (0.44, 0, 0.33), is forbidden or nearly so: its Kane energy 2|p|²/m is under 0.01 eV. The first transition at that point whose mean Kane energy is 1 eV or more lies 1.38 eV higher.", "The polarisations' onsets lie close together: their spread, from where one reaches 1 per μm to where all do, is 0.06 eV.", "Up to 11 eV, the mean ε₂, smoothed by 0.1 eV, has peaks of 3.2 at 5.4 eV, 1.8 at 6.8 eV, 1.9 at 8.9 eV and 1.1 at 9.5 eV.", "The onsets share the error of HSE06's gap. In our tests on crystals other than halides to which it gave 4 to 6 eV, HSE06 missed 14 measured band gaps by 0.4 eV on average, nearly always too narrow, and 28 edges of absorption by as much, either way.", "The remaining notes are on the crystal's structure and ground state.", "Its volume ends 7% smaller than in the measured structure from which it began. The calculation leaves out thermal and zero-point expansion."]}, "run_times": {"this_property": ["HSE06 single point with band energies (74 atoms, 20 k-points, bands at 7 k-points): 38 s on 32 vCPUs (AMD EPYC).", "r²SCAN+rVV10 single point with independent-particle optics (74 atoms, 36 k-points, 18-point k-mesh for the optics, 303 bands, k·p interpolation between the k-points): 58 s on 16 vCPUs (AMD EPYC).", "r²SCAN+rVV10 single point with independent-particle optics (74 atoms, 36 k-points, 1 k-point for the optics, 100 empty bands): 40 s on 16 vCPUs (AMD EPYC).", "Together these used 46 vCPU-minutes."]}}